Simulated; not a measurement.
{"formula": "NaOsO3", "space_group": "Pnma", "property": "a calculation that gave no result", "of": {"calculation": "magnetocrystalline anisotropy", "settings": {"functional": "r2SCAN", "self-consistent": false}}, "method": {"name": "magnetocrystalline anisotropy, for the crystal as relaxed in r²SCAN", "program": "dft"}, "notes": ["The remaining notes are on the crystal's structure and ground state.", "A real form can lie above another if it is made at high pressure or temperature. DFT can also misrank two forms, as r²SCAN puts rutile above anatase, and hcp Co above bcc.", "With spin–orbit coupling a gap in r²SCAN is usually too narrow, so it needn't be nearer the real one than the gap without.", "The magnetic orders were compared without spin–orbit coupling, which is strong on Os, and can change which is lowest.", "r²SCAN can choose the wrong magnetic order, or give one to a crystal that really has none."], "caution": "The crystal's structure or ground state is in some doubt; see the notes after the results.", "structure": {"cell": {"a": 5.376, "b": 7.562, "c": 5.314}, "sites": [["Na", "4c", 0.0387, 0.25, 0.491], ["Os", "4a", 0, 0, 0], ["O", "4c", 0.4869, 0.25, 0.5813], ["O", "8d", 0.2087, 0.5413, 0.7071]], "relaxed_in": "r²SCAN", "starting_structure": "a calculated one from the Materials Project"}, "ground_state": {"method": "r²SCAN", "program": "dft", "energy_above_hull_meV_per_atom": 7, "magnetic_order": "antiferromagnetic"}, "notes_on_the_results": {"notes": ["The anisotropy is not settled, since the spins' response to spin–orbit coupling could not be solved in second variation. Self-consistent runs, which don't need that response, weren't made.", "The remaining notes are on the crystal's structure and ground state.", "The crystal lies 7 meV per atom above another structure of this formula, one from our own calculations in space group P2_1/m.", "Without a U, the gap in r²SCAN of a compound with moments on an open d shell can be several times too narrow."]}, "run_times": {"this_calculation": ["r²SCAN single point with force-theorem magnetic anisotropy, stopped by an error (20 atoms, 64 k-points, spin-polarised): 31 s on 16 vCPUs (AMD EPYC).", "r²SCAN single point (20 atoms, 64 k-points, spin-polarised): 12 s on 16 vCPUs (AMD EPYC).", "pymatgen, Ewald sums of magnetic dipoles: 1 s on 4 vCPUs (AMD EPYC).", "Together these used 12 vCPU-minutes."]}}